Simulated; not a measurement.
{"material": "amorphous SiO₂/largely crystalline HfO₂ with an oxide layer of 75% Nb and 25% Mo", "family": "dipole layers between amorphous silica and largely crystalline hafnia", "design": {"dopant": "Mo", "codopant": "Nb", "share": 75}, "added_cations_1e14_per_cm2": {"Mo": 1.81, "Nb": 5.44}, "method": "Learned potentials made this structure. NEP89 quenched the two films, and PET-MAD relaxed them, and then, with every mass set to 25 u, melted the middle of the stack at 5000 K, held it at 3200 K for 4.5 ps, cooled it to 1400 K in 9 ps and then to 100 K, and relaxed it. r²SCAN at 500 eV (PAW, Γ point, dipole correction) then relaxed it for up to 12 steps, towards 0.12 eV/Å. Atoms tagged 0 stayed where the potentials put them, and those tagged 2 moved as one body. The undoped stacks' and crystalline oxides' values were calculated beforehand in the DFT code, with the same PAW files. A threshold shift is the vacuum step of a blank, which is the same stack with a layer of HfO₂, less this stack's.", "check_against_measurements": "This method missed its check: for six elements, differences between mean shifts were 0.32 V off, where 0.25 was allowed and predicting no change gives 0.44. That supports a large change's direction, and not its size. The other quantities are unchecked. No measured shift was compared for Mo. No measured shift was compared for Nb.", "limits": "There is no silicon channel, gate metal or fixed charge, and the layer was put at the interface by hand. The potentials have no explicit long-range electrostatics. PET-MAD's energies favour large dipoles more than r²SCAN's do, so it probably exaggerates differences between layers. The slab's free faces can set its gap. The melt's height is fixed by an assumed volume for each oxide, which the added thickness mostly repeats.", "note": "This is one small glass. Its step scatters from glass to glass by 0.6 to 1.2 V, depending on the layer, so only the mean of many is a prediction. A state's shares are as the DFT code divides it among the atoms, and another division would give other shares.", "zero_of_the_shifts": "The blank only adds HfO₂ to HfO₂, which should shift nothing, yet its vacuum step lies 0.26 ± 0.05 V from that of the stack with no layer, for an unknown cause. So the zero of these shifts is unsure by about that much, and those from the blank were mostly more negative than the measured ones. This layer's mean shift is negative from the blank and positive from the stack with no layer, so the calculation doesn't show which way it moves a threshold.", "threshold_shift_of_all_cells_V": {"mean": -0.178, "standard_error": 0.065, "cells": 124, "mean_from_the_stack_with_no_layer": 0.084}, "r2SCAN": {"vacuum_step_hafnia_less_silica_eV": -0.781, "slab_gap_eV": 2.193, "highest_filled_state_shares": {"Si": 0.0, "O": 0.96, "Hf": 0.04, "Mo": 0.0, "Nb": 0.0}, "lowest_empty_state_shares": {"Si": 0.01, "O": 0.37, "Hf": 0.02, "Mo": 0.44, "Nb": 0.17}, "threshold_shift_V": -1.311, "largest_force_left_eV_per_angstrom": 0.119, "dopants": {"Mo": {"effective_coordination_number": 4.16, "oxygen_bond_angstrom": 1.793, "share_of_its_oxygens_on_Si": 0.22, "share_of_its_oxygens_on_Hf": 0.33}, "Nb": {"effective_coordination_number": 5.03, "oxygen_bond_angstrom": 1.938, "share_of_its_oxygens_on_Si": 0.25, "share_of_its_oxygens_on_Hf": 0.68}}, "Si_O_Si_bridges": 43, "oxygens_on_one_Si": 10, "O_O_bonds": 0}, "structure_from_the_learned_potentials": {"cell_angstrom": [10.5, 10.5, 30.0], "elements": "Si O Si Si Si O O O O Si O O Si O O O O O Si O O Si O O Si Si O Si O Si O O O O Si O O Si O Si O O O Si Si O Si Si Si O Si O O O Si O O O O O O O O Si O O O O O Si O O O Hf Hf Hf Hf Hf Hf O Hf O Hf O O O O O Hf Hf O O O O Hf O O O Hf O O O O O Hf O O O O Hf Hf Hf Hf O O O O O O O O Hf O Hf O O O Hf O O O O Hf O O O O Hf O Hf O O Hf O O Mo O Mo O O O O O Nb O Nb O O O O O Nb O Nb O Nb O O O O Nb O O", "tags": "11110110001110111110001100100110001001000111100100111100011001000011011112122121111121212221122221111212121121221211221111211221112211222222122211111111111111111111111111111", "positions_angstrom": [[8.158, 8.827, 11.886], [9.124, 10.1, 12.018], [5.385, 8.804, 10.84], [2.118, 6.94, 9.389], [8.864, 7.868, 6.372], [0.175, 1.548, 11.806], [1.118, 5.656, 9.53], [5.533, 2.681, 6.71], [7.373, 4.471, 6.07], [2.384, 2.802, 8.926], [1.97, 9.629, 12.23], [9.368, 4.24, 10.266], [4.646, 4.528, 11.886], [10.433, 10.126, 8.601], [4.387, 8.079, 11.867], [8.856, 1.205, 9.836], [8.561, 8.064, 10.506], [3.309, 1.748, 9.738], [7.608, 7.475, 9.332], [9.747, 3.645, 5.421], [7.304, 3.575, 8.514], [9.928, 2.061, 5.801], [4.629, 5.602, 13.112], [8.29, 7.903, 13.185], [4.35, 5.27, 8.83], [6.373, 3.944, 7.22], [2.075, 7.518, 10.883], [0.784, 9.171, 7.589], [3.167, 4.187, 8.711], [1.844, 4.045, 12.937], [0.702, 4.612, 11.966], [6.188, 0.344, 5.691], [8.029, 0.079, 7.536], [1.421, 7.861, 8.274], [0.468, 4.444, 10.378], [2.064, 2.247, 7.462], [4.922, 0.519, 8.044], [6.326, 1.969, 11.993], [10.311, 8.581, 6.452], [8.949, 4.845, 6.203], [3.718, 6.763, 8.909], [10.021, 7.129, 15.012], [6.632, 9.356, 11.72], [8.44, 4.612, 9.023], [4.644, 0.853, 9.608], [1.906, 10.106, 6.905], [2.13, 1.106, 6.329], [9.155, 1.11, 11.422], [5.07, 1.144, 6.544], [5.334, 5.141, 7.561], [2.783, 8.213, 12.146], [2.633, 7.531, 13.59], [5.838, 1.498, 10.5], [7.577, 5.885, 9.459], [7.746, 10.481, 5.931], [3.649, 1.097, 5.745], [9.071, 6.394, 5.698], [4.917, 5.043, 10.363], [5.826, 3.481, 12.178], [9.815, 1.931, 7.43], [0.899, 1.515, 5.33], [4.382, 9.906, 10.239], [9.45, 4.824, 7.76], [9.256, 0.728, 8.369], [8.181, 7.773, 7.858], [7.981, 8.925, 5.491], [3.16, 3.826, 12.0], [7.946, 1.95, 12.089], [8.751, 1.072, 5.214], [8.434, 7.159, 14.606], [6.096, 7.998, 9.613], [1.072, 3.071, 9.782], [3.058, 9.072, 19.63], [7.094, 9.186, 24.357], [2.869, 5.624, 17.916], [8.844, 6.602, 23.258], [5.341, 1.35, 23.256], [1.879, 1.794, 18.695], [5.342, 6.599, 23.259], [5.961, 3.514, 14.89], [7.021, 5.445, 20.527], [6.047, 3.851, 19.81], [4.28, 0.226, 19.955], [2.53, 7.205, 16.221], [1.84, 10.481, 24.727], [9.783, 7.252, 18.014], [0.097, 5.193, 22.779], [2.496, 3.532, 17.93], [0.093, 9.189, 24.358], [1.842, 6.6, 23.263], [0.089, 10.442, 22.774], [2.778, 1.411, 20.428], [0.281, 5.223, 19.824], [3.59, 10.438, 22.772], [0.093, 3.936, 24.36], [7.094, 2.463, 22.968], [1.84, 2.787, 24.783], [3.487, 5.527, 19.732], [6.26, 7.331, 17.191], [5.582, 1.379, 21.153], [8.678, 6.651, 21.099], [8.844, 8.038, 24.785], [5.924, 9.358, 17.439], [5.342, 10.479, 24.728], [7.303, 8.508, 20.61], [0.094, 7.719, 22.968], [8.462, 3.216, 16.042], [0.445, 0.215, 14.489], [8.84, 10.479, 24.732], [3.71, 7.324, 20.472], [8.844, 1.351, 23.258], [3.593, 9.186, 24.356], [9.456, 0.353, 19.76], [1.842, 8.04, 24.786], [1.05, 9.121, 16.575], [3.6, 2.248, 15.566], [7.094, 10.436, 22.772], [3.592, 7.712, 22.97], [3.241, 0.378, 17.997], [3.672, 4.931, 16.118], [9.576, 8.974, 20.49], [2.045, 3.582, 15.824], [0.092, 2.47, 22.965], [10.262, 3.83, 20.985], [8.352, 3.854, 20.666], [7.093, 7.713, 22.969], [8.839, 5.228, 24.73], [2.956, 8.855, 17.601], [7.684, 9.902, 19.236], [8.124, 1.733, 18.672], [5.342, 2.787, 24.782], [3.589, 5.186, 22.776], [0.108, 7.22, 19.999], [0.97, 5.225, 16.74], [7.09, 5.187, 22.774], [3.592, 2.464, 22.969], [5.34, 5.228, 24.732], [3.591, 3.935, 24.36], [8.844, 2.787, 24.785], [1.84, 1.352, 23.254], [6.711, 5.301, 17.051], [5.343, 8.038, 24.783], [7.093, 3.934, 24.358], [1.842, 5.23, 24.739], [4.314, 7.323, 18.109], [4.597, 1.028, 14.746], [0.914, 1.955, 16.577], [7.266, 4.346, 15.602], [2.113, 4.996, 14.215], [5.71, 1.275, 18.756], [1.399, 2.753, 13.851], [7.025, 7.07, 19.178], [0.434, 0.246, 18.39], [6.916, 0.412, 17.486], [8.54, 1.394, 21.183], [0.066, 0.262, 16.401], [8.747, 0.112, 16.62], [7.951, 5.607, 14.392], [4.025, 10.016, 15.332], [6.108, 1.076, 15.93], [5.511, 6.559, 21.213], [1.444, 0.758, 13.026], [5.387, 9.054, 20.625], [3.72, 6.339, 14.662], [0.288, 2.232, 19.972], [0.478, 7.064, 16.631], [1.791, 7.125, 21.172], [3.244, 1.11, 13.296], [5.759, 1.068, 13.237], [1.674, 7.316, 18.496], [6.949, 2.262, 20.148], [7.682, 7.803, 15.861], [5.122, 7.162, 15.468]]}, "structure_after_r2SCAN": {"cell_angstrom": [10.5, 10.5, 30.0], "elements": "Si O Si Si Si O O O O Si O O Si O O O O O Si O O Si O O Si Si O Si O Si O O O O Si O O Si O Si O O O Si Si O Si Si Si O Si O O O Si O O O O O O O O Si O O O O O Si O O O Hf Hf Hf Hf Hf Hf O Hf O Hf O O O O O Hf Hf O O O O Hf O O O Hf O O O O O Hf O O O O Hf Hf Hf Hf O O O O O O O O Hf O Hf O O O Hf O O O O Hf O O O O Hf O Hf O O Hf O O Mo O Mo O O O O O Nb O Nb O O O O O Nb O Nb O Nb O O O O Nb O O", "tags": "11110110001110111110001100100110001001000111100100111100011001000011011112122121111121212221122221111212121121221211221111211221112211222222122211111111111111111111111111111", "positions_angstrom": [[8.259, 8.836, 11.849], [9.196, 10.129, 11.978], [5.455, 8.816, 10.837], [2.12, 6.942, 9.39], [8.864, 7.868, 6.372], [0.238, 1.604, 11.795], [1.112, 5.664, 9.515], [5.533, 2.681, 6.71], [7.373, 4.471, 6.07], [2.384, 2.802, 8.926], [2.054, 9.671, 12.138], [9.381, 4.244, 10.275], [4.742, 4.546, 11.835], [10.433, 10.126, 8.601], [4.438, 8.067, 11.815], [8.881, 1.228, 9.831], [8.625, 8.086, 10.456], [3.328, 1.754, 9.741], [7.638, 7.475, 9.33], [9.747, 3.645, 5.421], [7.304, 3.575, 8.514], [9.928, 2.061, 5.801], [4.777, 5.649, 13.017], [8.492, 7.886, 13.107], [4.35, 5.27, 8.83], [6.373, 3.944, 7.22], [2.101, 7.485, 10.9], [0.784, 9.171, 7.589], [3.167, 4.187, 8.711], [1.959, 4.105, 12.891], [0.77, 4.638, 11.957], [6.188, 0.344, 5.691], [8.029, 0.079, 7.536], [1.421, 7.861, 8.274], [0.482, 4.454, 10.379], [2.064, 2.247, 7.462], [4.922, 0.519, 8.044], [6.402, 1.976, 11.962], [10.311, 8.581, 6.452], [8.949, 4.845, 6.203], [3.718, 6.763, 8.909], [10.355, 7.32, 14.925], [6.712, 9.32, 11.731], [8.448, 4.606, 9.029], [4.676, 0.871, 9.609], [1.906, 10.106, 6.905], [2.13, 1.106, 6.329], [9.229, 1.146, 11.411], [5.07, 1.144, 6.544], [5.334, 5.141, 7.561], [2.841, 8.235, 12.116], [2.756, 7.614, 13.589], [5.894, 1.516, 10.47], [7.602, 5.888, 9.475], [7.746, 10.481, 5.931], [3.649, 1.097, 5.745], [9.071, 6.394, 5.698], [5.001, 5.042, 10.312], [5.888, 3.476, 12.15], [9.815, 1.931, 7.43], [0.899, 1.515, 5.33], [4.45, 9.934, 10.266], [9.45, 4.824, 7.76], [9.256, 0.728, 8.369], [8.181, 7.773, 7.858], [7.981, 8.925, 5.491], [3.247, 3.872, 11.925], [8.018, 1.982, 12.078], [8.751, 1.072, 5.214], [8.768, 7.221, 14.544], [6.135, 8.015, 9.597], [1.074, 3.079, 9.775], [3.452, 9.215, 19.483], [7.524, 9.354, 24.21], [3.183, 5.733, 17.851], [9.274, 6.77, 23.112], [5.772, 1.519, 23.109], [2.228, 1.906, 18.611], [5.772, 6.768, 23.113], [6.248, 3.656, 14.812], [7.441, 5.6, 20.374], [6.441, 4.005, 19.707], [4.64, 0.38, 19.857], [2.856, 7.294, 16.148], [2.271, 10.649, 24.58], [10.146, 7.428, 17.928], [0.527, 5.362, 22.632], [2.794, 3.654, 17.83], [0.523, 9.357, 24.211], [2.272, 6.769, 23.116], [0.519, 10.611, 22.627], [3.123, 1.554, 20.351], [0.712, 5.388, 19.702], [4.021, 10.606, 22.625], [0.523, 4.105, 24.213], [7.524, 2.632, 22.821], [2.27, 2.955, 24.637], [3.877, 5.659, 19.633], [6.579, 7.419, 17.092], [5.977, 1.531, 21.017], [9.094, 6.797, 20.955], [9.274, 8.206, 24.638], [6.244, 9.462, 17.361], [5.772, 10.647, 24.582], [7.663, 8.64, 20.504], [0.524, 7.887, 22.821], [8.652, 3.156, 16.029], [0.617, 0.246, 14.42], [9.271, 10.648, 24.586], [4.131, 7.479, 20.328], [9.274, 1.519, 23.111], [4.023, 9.355, 24.21], [9.8, 0.492, 19.631], [2.272, 8.209, 24.64], [1.438, 9.258, 16.477], [3.876, 2.33, 15.511], [7.525, 10.605, 22.626], [4.022, 7.881, 22.824], [3.613, 0.55, 17.921], [3.93, 5.02, 16.003], [9.924, 9.127, 20.373], [2.291, 3.698, 15.758], [0.522, 2.639, 22.818], [10.674, 3.986, 20.849], [8.771, 4.014, 20.509], [7.524, 7.882, 22.822], [9.27, 5.397, 24.583], [3.362, 9.012, 17.45], [8.004, 10.064, 19.148], [8.488, 1.873, 18.55], [5.773, 2.955, 24.635], [4.019, 5.354, 22.63], [0.509, 7.384, 19.904], [1.247, 5.344, 16.659], [7.52, 5.356, 22.627], [4.022, 2.632, 22.822], [5.771, 5.396, 24.585], [4.021, 4.103, 24.213], [9.274, 2.956, 24.639], [2.27, 1.521, 23.107], [7.026, 5.391, 16.997], [5.773, 8.206, 24.636], [7.523, 4.103, 24.211], [2.272, 5.398, 24.592], [4.662, 7.427, 17.997], [4.779, 1.026, 14.755], [1.21, 2.042, 16.489], [7.574, 4.397, 15.567], [2.303, 5.069, 14.138], [6.068, 1.44, 18.63], [1.579, 2.797, 13.798], [7.412, 7.218, 19.03], [0.818, 0.326, 18.319], [7.23, 0.526, 17.397], [8.94, 1.564, 21.05], [0.386, 0.348, 16.355], [9.076, 0.155, 16.61], [8.4, 5.625, 14.413], [4.216, 10.026, 15.455], [6.347, 1.125, 15.824], [5.958, 6.748, 21.066], [1.575, 0.804, 12.963], [5.757, 9.211, 20.509], [3.958, 6.431, 14.589], [0.633, 2.385, 19.823], [0.827, 7.205, 16.545], [2.214, 7.301, 21.035], [3.376, 1.052, 13.34], [5.866, 1.048, 13.2], [2.039, 7.465, 18.379], [7.351, 2.422, 20.032], [7.978, 7.896, 15.758], [5.41, 7.215, 15.347]]}, "run_times": ["melt and quench of 2 cells with the learned potential PET-MAD, 64 runs (173 atoms): 2,499 to 8,274 s each on 4 vCPUs (AMD EPYC, Intel Xeon).", "r²SCAN relaxation, 127 runs (173 atoms): 129 to 1,338 s each on 16 vCPUs (AMD EPYC, Intel Xeon).", "HSE06 single point, 4 runs (173 atoms): 445 to 1,099 s each on 16 vCPUs (AMD EPYC, Intel Xeon)."]}